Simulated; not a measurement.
{"material": "R-3c GaF₃(01-12) on Pnma YScO₃(110)", "family": "junctions of semiconductors and insulators", "design": {"substrate": "YScO3", "film": "GaF3", "fit": 1}, "method": "One abrupt interface between two stoichiometric slabs in vacuum, at 0 K, with the film strained to the substrate. Indices are on the axes of each space group's standard setting. Each crystal was relaxed beforehand in r²SCAN+rVV10 in VASP. The learned potential PET-MAD ranked its faces and endings, and with D3 chose the arrangement, and but for magnetic metals and some other magnets set the film's thinning and inner displacements and each slab's far face, which DFT holds as they are. r²SCAN+rVV10 in our DFT code (PAW, 480 eV, dipole correction) relaxed up to 6 Å on each side of the interface, and the same atoms of each slab alone, for up to three pairs of endings. The values are those of the pair with the highest work of separation less the cost of its two cuts, which is the potential's less what the bare slabs gain in DFT. Band edges are those of the unstrained bulk crystals in HSE06, plus any spin–orbit shift from r²SCAN in VASP, lined up by the atoms' potentials in each slab's middle, and followed to the interface along any field there.", "check_against_measurements": {"summary": "The valence offsets were compared with published measurements on 103 pairs, whatever face was measured, and the conduction offsets on 40, many of them derived from measured gaps. They were 0.91 and 0.93 eV off (root mean square). Half of the valence offsets were within 0.38 eV, but 19 missed by over 1 eV, and the worst by 3.9 eV. Sorted afterwards, those with a face that is said to be made neutral by a partly filled plane, or with a warning of a field, did no better than predicting no change, and those with a gap of over 6 eV were about 1.2 eV off. The work and the dipole are unchecked. About a fifth of the library was added after this comparison: most of its magnets, ordered alloys and semimetals, every crystal of over 24 atoms, and those with Pr, Nd or a noble gas.", "properties": {"valence offset": {"bar": "missed, with a mean error in a change of 0.92 eV, against a bar of 0.35 and 1.76 for predicting no change", "least_change_taken_as_resolved": "0.95 eV"}, "conduction offset": {"bar": "missed, with a mean error in a change of 0.70 eV, against a bar of 0.35 and 1.42 for predicting no change", "least_change_taken_as_resolved": "0.95 eV"}}}, "known_limit": "Our DFT code often warns that a k-mesh, which is shifted off Γ, lacks the crystal's symmetry. For 107 bulk crystals with that warning, the HSE06 gaps were within 0.1 eV of VASP's. Its effect on the slabs is untested.", "warnings": ["Nothing tests how far the two crystals would react in time, or whether this interface could be grown. Other faces, endings or oxygen contents can give very different values."], "caution": "Some of these results are doubtful; see the notes after them.", "substrate": {"formula": "YScO3", "space_group": "Pnma", "lattice_lengths_A": [5.715, 7.888, 5.417], "face": "(110)", "cells_in_the_ending": 1, "outer_planes_before_relaxing": "O₂, YO at 0.7 Å, Sc₂ at 1.4 Å, YO at 2.1 Å (the cut goes through a plane of YO₃, and leaves it partly filled, with O₂)", "on_the_relaxed_bare_face": "each element's outermost atom lies at a depth of 0.0 Å for O, 0.5 Å for Y and 1.2 Å for Sc", "hse06_gap_eV": 6.3, "r2scan_rvv10_gap_without_spin_orbit_coupling_eV": 5.03, "spin_orbit_coupling_included": true, "bare_ionisation_energy_eV": 7.58, "bare_electron_affinity_eV": 1.27}, "film": {"formula": "GaF3", "space_group": "R-3c", "lattice_lengths_A": [4.829, 4.829, 13.186], "face": "(01-12)", "cells_in_the_ending": 1, "outer_planes_before_relaxing": "F, F₂ at 1.3 Å, Ga₂ at 1.8 Å, F₂ at 2.2 Å (the cut goes through a plane of F₂, and leaves it partly filled, with F)", "on_the_relaxed_bare_face": "each element's outermost atom lies at a depth of 0.0 Å for F and 1.6 Å for Ga", "note": "The lattice lengths are the unstrained crystal's, and the bare levels the strained film's.", "hse06_gap_eV": 7.76, "r2scan_rvv10_gap_without_spin_orbit_coupling_eV": 6.19, "spin_orbit_coupling_included": true, "bare_ionisation_energy_eV": 13.14, "bare_electron_affinity_eV": 5.38}, "fit": "2 cells of GaF₃(01-12) on 1 of YScO₃(110), with [01-1-1] along [001], in 52.8 Å² and 176 atoms; the film is strained by +4.1% and +0.9% in the plane and +0.1% along its normal", "values": {"valence_offset_eV": -3.16, "conduction_offset_eV": -1.7, "work_of_separation_J_per_m2": 2.15, "shortest_distance_across_A": 1.82, "interface_dipole_eV": 2.4, "alignment": "staggered (type II), with the lower conduction edge in GaF₃ and the higher valence edge in YScO₃"}, "standard_errors": {"work_of_separation_J_per_m2": 0.07, "valence_offset_eV": 0.34, "conduction_offset_eV": 0.34, "interface_dipole_eV": 0.52, "shortest_distance_across_A": 0.01}, "definitions": {"valence_offset_eV": "The film's valence edge less the substrate's.", "conduction_offset_eV": "The film's conduction edge less the substrate's.", "work_of_separation_J_per_m2": "The energy to part the interface into two relaxed slabs, with the film still strained.", "shortest_distance_across_A": "The shortest distance between an atom of the substrate and one of the film.", "interface_dipole_eV": "How far joining raises the film's levels against the substrate's, from where a common vacuum level puts them.", "standard_errors": "Rough allowances for tied endings, a field in a slab, charge in r²SCAN's bands or a semimetal's gap on the k-mesh. They aren't statistical, and leave out the method's own error."}, "search": ["the learned potential PET-MAD, with D3's dispersion, relaxed 64 placings of 2 pairs of endings, and has a work of separation of 2.25 J/m² for this one", "YScO₃ ends, before relaxing and in one cell of its face, in O₂, YO at 0.7 Å, Sc₂ at 1.4 Å, YO at 2.1 Å (the cut goes through a plane of YO₃, and leaves it partly filled, with O₂)", "GaF₃ ends, before relaxing and in one cell of its face, in F, F₂ at 1.3 Å, Ga₂ at 1.8 Å, F₂ at 2.2 Å (the cut goes through a plane of F₂, and leaves it partly filled, with F)"], "other_endings": ["in the same DFT with YScO₃ ending in Y, O₂ at 0.5 Å, O at 0.9 Å, Sc₂ at 1.5 Å (the cut goes through a plane of YO₃, and leaves it partly filled, with O₂), which ranks 0.04 J/m² behind: valence offset −3.84 eV, conduction offset −2.38 eV, dipole +3.44 eV and work of separation 2.01 J/m², with a bare ionisation energy of 5.86 eV for YScO₃ and Ga–O nearest across (its joined cell's furthest atom, of F, moved 2.62 Å; less sure, for a rearranged joined cell)", "another pair of endings ties with the first, in this ranking or in the potential's alone, so its values could have come first"], "bonding": "shortest distance across 1.82 Å (Ga–O, the film's atom first); contacts within 1.17 times their covalent radii and 0.7 Å of both atoms' shortest: Ga–O 5.7 per nm² at 1.82–1.87 Å, F–Sc 5.7 per nm² at 2.04–2.45 Å, F–Y 9.5 per nm² at 2.14–2.75 Å", "structure": {"cell_A": [[5.417, 0.0, 0.0], [0.0, 9.741, 0.0], [0.0, 0.0, 53.76]], "symbols": "O O Y O Sc Sc O Y O O O O Y O Sc Sc O Y O O O O Y O Sc Sc O Y O O O O Y O Sc Sc O Y O O O O Y O Sc Sc O Y O O O O Y O Sc Sc O Y O O O O Y O Sc Sc O Y O O O O Y O Sc Sc O Y O O F F F Ga Ga F F F F F F Ga Ga F F F F F F Ga Ga F F F F F F Ga Ga F F F F F F Ga Ga F F F F F F Ga Ga F F F F F F Ga Ga F F F F F F Ga Ga F F F F F F Ga Ga F F F F F F Ga Ga F F F F F F Ga Ga F F F F F F Ga Ga F F F", "substrate_atoms": 80, "positions_from_the_learned_potential_A": [[0.7, 5.64, 7.03], [3.44, 7.28, 7.56], [2.66, 5.24, 7.6], [3.9, 3.23, 7.74], [2.57, 2.07, 8.56], [5.25, 6.8, 8.28], [1.34, 0.5, 8.78], [2.68, 8.5, 9.26], [1.79, 3.79, 9.25], [4.27, 5.47, 9.51], [1.55, 6.61, 9.61], [4.78, 8.32, 9.77], [5.09, 3.46, 9.67], [3.81, 1.44, 9.98], [0.12, 0.33, 10.54], [2.6, 5.18, 10.71], [1.7, 8.98, 11.27], [0.08, 7.03, 11.51], [0.75, 2.13, 11.43], [3.72, 3.71, 11.72], [1.01, 5.01, 11.95], [3.38, 6.6, 12.06], [2.85, 1.66, 12.09], [4.4, 9.49, 12.34], [2.71, 8.38, 12.95], [0.0, 3.51, 12.95], [1.03, 7.31, 13.53], [2.61, 5.32, 13.81], [2.01, 0.43, 13.84], [4.39, 2.05, 14.06], [1.68, 3.3, 14.15], [4.71, 4.92, 14.37], [5.31, 0.02, 14.4], [3.73, 7.78, 14.68], [0.0, 6.71, 15.26], [2.71, 1.84, 15.26], [1.68, 5.63, 15.84], [0.1, 3.65, 16.12], [0.7, 8.49, 16.15], [3.73, 0.37, 16.37], [1.03, 1.62, 16.46], [3.41, 3.24, 16.68], [2.81, 8.09, 16.71], [4.39, 6.11, 16.99], [2.71, 5.03, 17.58], [0.0, 0.16, 17.58], [1.03, 3.95, 18.16], [2.61, 1.97, 18.44], [2.01, 6.82, 18.47], [4.39, 8.44, 18.68], [1.68, 9.68, 18.78], [4.71, 1.56, 19.0], [5.31, 6.41, 19.03], [3.73, 4.43, 19.31], [0.0, 3.35, 19.89], [2.71, 8.22, 19.89], [1.65, 2.23, 20.5], [0.14, 0.29, 20.8], [0.69, 5.14, 20.77], [3.72, 6.73, 20.92], [1.01, 7.99, 21.04], [3.43, 9.6, 21.38], [2.81, 4.72, 21.32], [4.33, 2.93, 21.54], [2.77, 1.69, 22.27], [5.36, 6.57, 22.12], [1.16, 0.48, 22.91], [2.5, 8.28, 23.22], [2.02, 3.49, 23.09], [4.25, 5.2, 23.35], [1.52, 6.28, 23.43], [4.74, 7.98, 23.44], [5.32, 3.3, 23.6], [4.12, 1.58, 23.73], [5.08, 0.02, 24.35], [2.59, 4.9, 24.57], [0.81, 8.65, 25.56], [5.38, 6.64, 25.26], [0.81, 4.42, 25.49], [3.17, 6.68, 25.5], [4.27, 8.71, 46.73], [3.18, 1.12, 45.43], [0.55, 0.71, 45.47], [4.37, 9.35, 45.11], [1.68, 6.87, 44.8], [0.19, 7.93, 44.55], [2.73, 8.37, 44.55], [1.79, 1.29, 43.1], [4.47, 0.14, 43.26], [0.8, 8.34, 41.86], [3.5, 7.82, 41.84], [1.9, 6.86, 41.37], [4.61, 9.31, 41.44], [3.01, 0.5, 40.94], [0.29, 1.06, 40.97], [4.83, 8.66, 39.65], [2.06, 7.49, 39.64], [3.89, 1.05, 38.33], [1.19, 0.49, 38.3], [4.99, 9.29, 37.87], [2.28, 6.86, 37.87], [0.68, 7.8, 37.41], [3.37, 8.36, 37.44], [2.5, 1.36, 36.11], [5.14, 0.18, 36.11], [1.56, 8.36, 34.8], [4.28, 7.79, 34.77], [2.66, 6.86, 34.34], [5.37, 9.3, 34.34], [3.76, 0.5, 33.87], [1.04, 1.06, 33.9], [0.17, 8.66, 32.58], [2.81, 7.49, 32.57], [4.65, 1.05, 31.26], [1.94, 0.49, 31.23], [0.32, 9.3, 30.81], [3.04, 6.86, 30.84], [1.43, 7.83, 30.34], [4.15, 8.35, 30.36], [3.2, 1.43, 28.96], [0.4, 0.21, 28.96], [2.33, 8.59, 27.86], [4.79, 7.92, 27.48], [3.13, 6.98, 27.32], [0.76, 9.42, 27.23], [4.66, 0.84, 26.54], [1.84, 1.27, 26.7], [3.19, 9.31, 24.95], [4.27, 3.84, 46.73], [3.18, 5.99, 45.43], [0.55, 5.58, 45.47], [4.37, 4.48, 45.11], [1.68, 2.0, 44.8], [0.19, 3.06, 44.55], [2.73, 3.5, 44.55], [1.79, 6.16, 43.1], [4.47, 5.01, 43.26], [0.8, 3.47, 41.86], [3.5, 2.95, 41.84], [1.9, 1.99, 41.37], [4.61, 4.44, 41.44], [3.01, 5.37, 40.94], [0.29, 5.93, 40.97], [4.83, 3.79, 39.65], [2.06, 2.62, 39.64], [3.89, 5.92, 38.33], [1.19, 5.36, 38.3], [4.99, 4.42, 37.87], [2.28, 1.99, 37.87], [0.68, 2.93, 37.41], [3.37, 3.49, 37.44], [2.5, 6.23, 36.11], [5.14, 5.05, 36.11], [1.56, 3.49, 34.8], [4.28, 2.92, 34.77], [2.66, 1.99, 34.34], [5.37, 4.43, 34.34], [3.76, 5.37, 33.87], [1.04, 5.93, 33.9], [0.17, 3.79, 32.58], [2.81, 2.62, 32.57], [4.65, 5.92, 31.26], [1.94, 5.36, 31.23], [0.33, 4.41, 30.85], [3.03, 1.99, 30.81], [1.42, 2.91, 30.36], [4.13, 3.47, 30.38], [3.16, 6.29, 29.05], [0.48, 5.02, 29.11], [2.32, 3.65, 27.79], [5.04, 2.9, 27.81], [3.4, 2.17, 27.23], [0.64, 4.39, 27.36], [4.43, 5.37, 27.08], [1.35, 6.25, 27.21], [3.59, 3.28, 25.62]], "relaxed_positions_A": [[0.7, 5.64, 7.03], [3.44, 7.28, 7.56], [2.66, 5.24, 7.6], [3.9, 3.23, 7.74], [2.57, 2.07, 8.56], [5.25, 6.8, 8.28], [1.34, 0.5, 8.78], [2.68, 8.5, 9.26], [1.79, 3.79, 9.25], [4.27, 5.47, 9.51], [1.55, 6.61, 9.61], [4.78, 8.32, 9.77], [5.09, 3.46, 9.67], [3.81, 1.44, 9.98], [0.12, 0.33, 10.54], [2.6, 5.18, 10.71], [1.7, 8.98, 11.27], [0.08, 7.03, 11.51], [0.75, 2.13, 11.43], [3.72, 3.71, 11.72], [1.01, 5.01, 11.95], [3.38, 6.6, 12.06], [2.85, 1.66, 12.09], [4.4, 9.49, 12.34], [2.71, 8.38, 12.95], [0.0, 3.51, 12.95], [1.03, 7.31, 13.53], [2.61, 5.32, 13.81], [2.01, 0.43, 13.84], [4.39, 2.05, 14.06], [1.68, 3.3, 14.15], [4.71, 4.92, 14.37], [5.31, 0.02, 14.4], [3.73, 7.78, 14.68], [0.0, 6.71, 15.26], [2.71, 1.84, 15.26], [1.68, 5.63, 15.84], [0.1, 3.65, 16.12], [0.7, 8.49, 16.15], [3.73, 0.37, 16.37], [1.03, 1.62, 16.46], [3.41, 3.24, 16.68], [2.81, 8.09, 16.71], [4.39, 6.11, 16.99], [2.71, 5.03, 17.58], [0.0, 0.16, 17.58], [1.03, 3.95, 18.16], [2.61, 1.97, 18.44], [2.01, 6.82, 18.47], [4.39, 8.44, 18.68], [1.68, 9.68, 18.78], [4.71, 1.56, 19.0], [5.31, 6.41, 19.03], [3.73, 4.43, 19.31], [0.0, 3.35, 19.89], [2.71, 8.22, 19.89], [1.65, 2.24, 20.52], [0.14, 0.3, 20.79], [0.68, 5.13, 20.79], [3.7, 6.73, 20.95], [1.01, 7.99, 21.05], [3.44, 9.6, 21.4], [2.8, 4.7, 21.31], [4.33, 2.92, 21.55], [2.77, 1.68, 22.29], [5.36, 6.57, 22.11], [1.15, 0.48, 22.91], [2.5, 8.27, 23.19], [2.04, 3.5, 23.1], [4.27, 5.21, 23.38], [1.51, 6.26, 23.44], [4.74, 7.97, 23.44], [5.33, 3.3, 23.57], [4.12, 1.6, 23.77], [5.08, 0.01, 24.34], [2.59, 4.89, 24.57], [0.77, 8.64, 25.59], [5.37, 6.63, 25.24], [0.8, 4.4, 25.5], [3.17, 6.68, 25.5], [4.27, 8.71, 46.75], [3.18, 1.12, 45.45], [0.54, 0.71, 45.5], [4.37, 9.35, 45.14], [1.68, 6.87, 44.82], [0.18, 7.93, 44.57], [2.73, 8.37, 44.57], [1.79, 1.29, 43.12], [4.47, 0.14, 43.28], [0.79, 8.34, 41.88], [3.49, 7.82, 41.86], [1.9, 6.87, 41.4], [4.61, 9.31, 41.46], [3.0, 0.5, 40.97], [0.28, 1.06, 40.99], [4.82, 8.67, 39.67], [2.05, 7.49, 39.66], [3.89, 1.05, 38.35], [1.18, 0.49, 38.32], [4.99, 9.29, 37.9], [2.27, 6.86, 37.9], [0.67, 7.81, 37.43], [3.37, 8.36, 37.46], [2.49, 1.36, 36.13], [5.14, 0.18, 36.13], [1.56, 8.36, 34.82], [4.27, 7.79, 34.79], [2.65, 6.86, 34.36], [5.36, 9.3, 34.36], [3.76, 0.5, 33.9], [1.03, 1.06, 33.92], [0.16, 8.67, 32.6], [2.81, 7.49, 32.59], [4.64, 1.05, 31.28], [1.94, 0.49, 31.25], [0.32, 9.3, 30.82], [3.03, 6.86, 30.84], [1.41, 7.82, 30.39], [4.13, 8.35, 30.4], [3.19, 1.43, 28.99], [0.4, 0.2, 29.0], [2.3, 8.57, 27.88], [4.77, 7.93, 27.55], [3.12, 6.98, 27.32], [0.72, 9.4, 27.25], [4.61, 0.81, 26.6], [1.82, 1.24, 26.75], [3.17, 9.32, 24.92], [4.27, 3.84, 46.75], [3.18, 5.99, 45.45], [0.54, 5.58, 45.5], [4.37, 4.48, 45.14], [1.68, 2.0, 44.82], [0.18, 3.06, 44.57], [2.73, 3.5, 44.57], [1.79, 6.16, 43.12], [4.47, 5.01, 43.28], [0.79, 3.47, 41.88], [3.49, 2.95, 41.86], [1.9, 2.0, 41.4], [4.61, 4.44, 41.46], [3.0, 5.37, 40.97], [0.28, 5.93, 40.99], [4.82, 3.8, 39.67], [2.05, 2.62, 39.66], [3.89, 5.92, 38.35], [1.18, 5.36, 38.32], [4.99, 4.42, 37.9], [2.27, 1.99, 37.9], [0.67, 2.94, 37.43], [3.37, 3.49, 37.46], [2.49, 6.23, 36.13], [5.14, 5.05, 36.13], [1.56, 3.49, 34.82], [4.27, 2.92, 34.79], [2.65, 1.99, 34.36], [5.36, 4.43, 34.36], [3.76, 5.37, 33.9], [1.03, 5.93, 33.92], [0.16, 3.8, 32.6], [2.81, 2.62, 32.59], [4.64, 5.92, 31.28], [1.94, 5.36, 31.25], [0.32, 4.41, 30.86], [3.03, 1.99, 30.81], [1.41, 2.91, 30.4], [4.11, 3.48, 30.43], [3.15, 6.3, 29.07], [0.46, 5.01, 29.13], [2.28, 3.62, 27.84], [5.01, 2.91, 27.85], [3.38, 2.17, 27.24], [0.62, 4.39, 27.36], [4.41, 5.37, 27.11], [1.34, 6.23, 27.22], [3.55, 3.27, 25.66]], "largest_force_eV_per_A": 0.089}, "notes_on_the_results": {"warnings": ["YScO₃'s bare levels, and so the dipole, are those of its partly filled plane, and may be far from a real surface's. So may the line-up, where the crystals hardly bond.", "GaF₃'s bare levels, and so the dipole, are those of its partly filled plane, and may be far from a real surface's. So may the line-up, where the crystals hardly bond.", "The joined cell has rearranged, moving an atom of F in GaF₃ by 2.0 Å, and another search could end elsewhere.", "The crystals have begun to react or mix, and the values include that. These atoms have lost at least half of their shortest bonds to their own crystal, and are bonded to the other: 1 F of GaF₃ (from Ga to Sc).", "The calculated cell of GaF₃ differs in shape from its measured one by over 5%, so the fit and the strains may not be the real crystal's."]}, "run_times": ["structure search with the learned potential PET-MAD and D3 (176 atoms): 689 s on 16 vCPUs (AMD EPYC).", "r²SCAN+rVV10 potentials and edges of a bulk crystal in our DFT code, 2 runs (8 to 20 atoms): 7 to 13 s each on 16 vCPUs (AMD EPYC).", "HSE06 band edges of a bulk crystal in our DFT code (20 atoms): 14 s on 60 vCPUs (AMD EPYC).", "HSE06 band edges of a bulk crystal in our DFT code (8 atoms): 15 s on 16 vCPUs (Intel Xeon).", "r²SCAN+rVV10 relaxation of a slab in our DFT code, 5 runs (80 to 176 atoms): 51 to 923 s each on 16 vCPUs (AMD EPYC, Intel Xeon).", "r²SCAN+rVV10 single point of a slab in our DFT code, 5 runs (80 to 176 atoms): 24 to 210 s each on 16 vCPUs (AMD EPYC, Intel Xeon)."]}